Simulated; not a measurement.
{"formula": "Y2Ir2Ga", "space_group": "C2/c", "property": "electric field gradients and quadrupole couplings", "method": {"name": "r²SCAN", "program": "dft", "known_error": "These runs use's own PAW data, which differ from the ground state's."}, "notes": ["The gradients are for atoms at rest. Vzz is the tensor's principal value of largest size. A coupling is the size of eQVzz/h, for the isotope's tabulated quadrupole moment Q (Stone, IAEA, INDC(NDS)-0833, 2021).", "Spin–orbit coupling is left out, which can move the gradients at and beside Ir. In our tests it moved some heavy elements' by next to nothing, and Bi's in Bi₂Se₃ by over half."], "caution": "Some of these results are doubtful; see the notes after them.", "values": {"sites": {"Y": {"Vzz_1e21_V_per_m2": 8.22, "asymmetry": 0.8}, "Ir": {"Vzz_1e21_V_per_m2": -32.8, "asymmetry": 0.85, "Vzz_axis": "towards a neighbouring Ir", "isotope": "191Ir", "quadrupole_coupling_size_MHz": 648, "highest_NQR_line_MHz": 361}, "Ga": {"Vzz_1e21_V_per_m2": -8.42, "asymmetry": 0.22, "isotope": "69Ga", "quadrupole_coupling_size_MHz": 34.8, "highest_NQR_line_MHz": 17.6}}}, "structure": {"cell": {"a": 10.004, "b": 5.429, "c": 7.692, "beta": 104.06}, "sites": [["Y", "8f", 0.1452, 0.151, 0.1478], ["Ir", "8f", 0.1353, 0.3541, 0.5084], ["Ga", "4e", 0, 0.6305, 0.25]], "relaxed_in": "r²SCAN", "starting_structure": "a calculated one from the Alexandria database"}, "ground_state": {"method": "r²SCAN", "program": "dft", "energy_above_hull_meV_per_atom": 0, "magnetic_order": "none"}, "notes_on_the_results": {"notes": ["By Löwdin's projections in the DFT code, Ir's d orbitals hold 8.13 electrons, and dxy + dx²−y² − (dxz + dyz)/2 − dz² is +0.17, with z along the axis of Vzz. These counts move charge from anions to cations, so they compare only between sites with like neighbours, and to about 0.03 electron. A positive imbalance makes Vzz more positive, but uneven p orbitals, which aren't counted, often outweigh it.", "The gradient at Ir is less sure than the known error says.", "At Y and Ga, a coarser mesh of k-points may change the gradient by up to a quarter, or by 0.04 × 10²¹ V/m² where it is small.", "Where the asymmetry is near 1, Vzz's sign and axis say little."]}, "run_times": {"this_property": ["r²SCAN single point with electric field gradients (10 atoms, 1,920 k-points): 43 s on 16 vCPUs (Intel Xeon).", "r²SCAN single point with electric field gradients on a coarser k-mesh as a check (10 atoms, 1,008 k-points): 2.2 min on 4 vCPUs (Intel Xeon).", "r²SCAN single point (10 atoms, 480 k-points): 16 s on 16 vCPUs (AMD EPYC).", "Together these used 25 vCPU-minutes."]}}